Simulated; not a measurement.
{"title": "Mo dissolved in OsAl", "series": ["Guests in OsAl, on the Al site", "Guests in OsAl, on the Os site", "Mo in intermetallic compounds, on a host atom's site"], "method": "Plane-wave PAW DFT in our DFT code, in a neutral periodic cell of the ideal crystal, of fixed size, at 0 K, with no zero-point energy or spin–orbit coupling. The learned potential PET-MAD-S 1.6 proposed starting structures, and gives none of the values. r²SCAN relaxed them with quicker settings: a 2×2×2 k-mesh, a smearing of 0.2 eV, coarser grids, larger cores for a host's late metals, and plane waves that fade out around 390 eV. r²SCAN's energies are single points at those structures, on a 5×5×5 mesh (interpolated from a coarser one) with that cutoff at 570 eV and a search for lower electronic and magnetic states, and are extrapolated from a smearing of 0.1 eV to none. PBEsol, RPBE and optB86b-vdW gave single points on the coarse mesh, with spin only where r²SCAN has moments and with those structures stretched to each one's own lattice, and take r²SCAN's correction for the mesh.", "definitions": "A solution energy is that of putting one guest atom in the crystal, and is positive where that costs energy. The guest comes from body-centred cubic Mo. A removed host atom goes to a reservoir at either of two limits. Each is where the host meets that pure element (hexagonal close-packed Os; face-centred cubic Al) or, if that comes first, where the other element's vacancies cost nothing. Each method has its own limits, which are named as in r²SCAN. These are outer bounds, which ignore antisites, the host's other compounds and any that the guest would form. A relaxation volume is by how much the defect would swell a free crystal, from the cell's pressure. The strain energy is roughly what that swelling would take off the solution energy, and hasn't been taken off. A route's highest saddle includes the making of any vacancy, and so is its activation energy in equilibrium, along its easiest direction. Routes and sites that aren't listed aren't compared, and may be lower.", "known_errors": "These solution energies haven't been checked against measurements. In compounds, activation energies were on average 51% off the measured ones, and 9 of 10 were too high. That misses our mark for the values. In tests, a final mesh 1.6 times as dense moved 9 solution energies by 0.03 eV on average (0.9% of their size, and 0.06 eV at most). Cells of twice the size moved 15 solution energies by 0.05 eV on average (1.4% of their size, and 0.19 eV at most). VASP in our DFT code's place moved 9 solution energies by 0.01 eV on average (0.3% of their size, and 0.03 eV at most).", "doubts": ["Some of these results are doubtful; see the notes after them."], "host": {"name": "OsAl", "structure": "CsCl type", "space_group": "Pm-3m (221)", "r²SCAN lattice constants, Å": [2.998, 2.998, 2.998], "r²SCAN bulk modulus, GPa": 253, "supercell": "108 sites, at least 12.72 Å from their images", "formation energy, eV per atom": {"r²SCAN": -0.44, "PBEsol": -0.35, "RPBE": -0.36, "optB86b-vdW": -0.37}, "r²SCAN mean Bader charges, e": {"Os": -2.29, "Al": 2.29}, "r²SCAN chemical potentials, in eV from the pure elements'": {"Os-rich": {"Os": 0.0, "Al": -0.89}, "Al-rich": {"Os": -0.89, "Al": 0.0}}}, "sites": {"on the Os site": {"solution energy, eV": {"against pure Os": {"r²SCAN": 0.89, "PBEsol": 0.81, "RPBE": 0.76, "optB86b-vdW": 0.81}, "Os-rich": {"r²SCAN": 0.89, "PBEsol": 0.81, "RPBE": 0.76, "optB86b-vdW": 0.81}, "Al-rich": {"r²SCAN": 0.01, "PBEsol": 0.1, "RPBE": 0.04, "optB86b-vdW": 0.08}}, "agreement": "r²SCAN, PBEsol, RPBE and optB86b-vdW put its value against pure Os from 0.76 to 0.89 eV, a spread of 15% of r²SCAN's value.", "in r²SCAN": {"guest's nearest atoms' distances, Å": {"Os": [2.6, 2.94, 2.94, 2.94, 2.95, 3.17], "Al": [2.65, 2.66, 2.66, 2.66, 2.75, 2.75, 2.75, 2.75]}, "guest's Bader charge, e": -0.11, "guest's Bader volume, Å³": 16.7, "guest's moment, μB": 0.0, "relaxation volume, Å³": 4.0, "those distances in the perfect crystal, Å": {"Al": [2.6, 2.6, 2.6, 2.6, 2.6, 2.6, 2.6, 2.6], "Os": [3.0, 3.0, 3.0, 3.0, 3.0, 3.0]}, "guest's distance from the site, Å": 0.19, "largest move of a host atom, Å": 0.2, "strain energy of the fixed cell, eV": 0.01, "atoms around the guest (x y z from it, Å)": "Os 0.00 2.60 0.00; Al 1.61 1.36 -1.61; Al 1.61 1.36 1.61; Al -1.62 1.36 -1.61; Al -1.62 1.36 1.61; Al 1.52 -1.72 -1.51; Al -1.52 -1.72 -1.51; Al 1.52 -1.72 1.52; Al -1.52 -1.72 1.51; Os 0.00 -0.18 -2.93; Os 2.93 -0.18 0.00; Os 0.00 -0.18 2.93; Os -2.94 -0.18 0.00; Os 0.00 -3.17 0.00"}}, "on the Al site": {"solution energy, eV": {"against pure Al": {"r²SCAN": 0.39, "PBEsol": 0.48, "RPBE": 0.45, "optB86b-vdW": 0.5}, "Os-rich": {"r²SCAN": -0.49, "PBEsol": -0.23, "RPBE": -0.28, "optB86b-vdW": -0.24}, "Al-rich": {"r²SCAN": 0.39, "PBEsol": 0.48, "RPBE": 0.45, "optB86b-vdW": 0.5}}, "agreement": "r²SCAN, PBEsol, RPBE and optB86b-vdW put its value against pure Al from 0.39 to 0.50 eV, a spread of 28% of r²SCAN's value.", "in r²SCAN": {"guest's nearest atoms' distances, Å": {"Os": [2.61, 2.62, 2.62, 2.62, 2.62, 2.62, 2.62, 2.62], "Al": [3.01, 3.01, 3.02, 3.02, 3.02, 3.02]}, "guest's Bader charge, e": 1.07, "guest's Bader volume, Å³": 11.7, "guest's moment, μB": 0.0, "relaxation volume, Å³": 3.6, "those distances in the perfect crystal, Å": {"Os": [2.6, 2.6, 2.6, 2.6, 2.6, 2.6, 2.6, 2.6], "Al": [3.0, 3.0, 3.0, 3.0, 3.0, 3.0]}, "guest's distance from the site, Å": 0.0, "largest move of a host atom, Å": 0.03, "strain energy of the fixed cell, eV": 0.01, "atoms around the guest (x y z from it, Å)": "Os -1.51 -1.51 -1.51; Os -1.51 1.51 1.51; Os -1.51 1.51 -1.51; Os 1.51 1.51 -1.51; Os 1.51 -1.51 -1.51; Os -1.51 -1.51 1.51; Os 1.51 -1.51 1.51; Os 1.51 1.51 1.51; Al 0.00 0.00 -3.01; Al 0.00 0.00 3.01; Al -3.02 0.00 0.00; Al 0.00 -3.02 0.00; Al 0.00 3.02 0.00; Al 3.02 0.00 0.00"}}}, "compared": {"Os-rich": {"lowest of these sites": {"r²SCAN": "Al site", "PBEsol": "Al site", "RPBE": "Al site", "optB86b-vdW": "Al site"}, "each route's highest saddle over the guest on its lowest site, eV": {"by Os vacancies": {"r²SCAN": 5.48, "PBEsol": 5.21, "RPBE": 4.82, "optB86b-vdW": 5.01}, "by Al vacancies": {"r²SCAN": 7.35, "PBEsol": 7.2, "RPBE": 6.61, "optB86b-vdW": 6.9}}, "lowest of these routes": {"r²SCAN": "by Os vacancies", "PBEsol": "by Os vacancies", "RPBE": "by Os vacancies", "optB86b-vdW": "by Os vacancies"}}, "Al-rich": {"lowest of these sites": {"r²SCAN": "Os site", "PBEsol": "Os site", "RPBE": "Os site", "optB86b-vdW": "Os site"}, "each route's highest saddle over the guest on its lowest site, or in a pair with a vacancy where that lies lower, eV": {"by Os vacancies": {"PBEsol": 3.47, "RPBE": 3.06, "optB86b-vdW": 3.22}, "by Al vacancies": {"r²SCAN": 8.68, "PBEsol": 8.28, "RPBE": 7.75, "optB86b-vdW": 8.05}}, "such a pair's depth under the lowest site, with its vacancy paid for and with no clusters, eV": {"on Os sites": {"r²SCAN": 0.06, "PBEsol": -0.26, "RPBE": -0.1, "optB86b-vdW": -0.23}}, "lowest of these routes": {"r²SCAN": "by Os vacancies", "PBEsol": "by Os vacancies", "RPBE": "by Os vacancies", "optB86b-vdW": "by Os vacancies"}}}, "notes_on_the_results": {"doubts": ["The route by Os vacancies has doubts, which its own record lists.", "The route by Al vacancies has doubts, which its own record lists."]}, "run_times": ["r²SCAN relaxation of the perfect supercell, in our DFT code (108 atoms): 31 s on 16 vCPUs (AMD EPYC).", "r²SCAN single points at the full cutoff, on the fine mesh with a search for lower electronic states, and on the coarse mesh, in our DFT code, 3 runs (108 atoms): 37 to 45 s each on one H100.", "single points in PBEsol, RPBE, optB86b-vdW, in our DFT code, 3 runs (108 atoms): 13 to 18 s each on one H100.", "relaxations of a reference crystal or molecule in each functional, in our DFT code, 8 runs (1 to 2 atoms): 6 to 20 s each on 8 vCPUs (AMD EPYC, Intel Xeon).", "a search for single sites' forms with the learned potential PET-MAD-S 1.6, which only proposes structures, 2 runs (108 atoms): 60 to 105 s each on 4 vCPUs (AMD EPYC, Intel Xeon).", "r²SCAN relaxations of one site, in our DFT code, 2 runs (108 atoms): 93 to 144 s each on 8 vCPUs (AMD EPYC 9755)."]}